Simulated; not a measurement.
{"formula": "Sr2FeN2", "space_group": "P-1", "property": "electric field gradients and quadrupole couplings", "method": {"name": "r²SCAN", "program": "dft", "known_error": "In our tests on 74 crystals, none a known magnet or with a U, 83 quadrupole couplings lay typically 10% from the measured ones, but small ones can be far off, and in four salts with nearly degenerate d orbitals Fe's Mössbauer splittings were mostly 1.6 to 3 times too large."}, "notes": ["The gradients are for atoms at rest. Vzz is the tensor's principal value of largest size. A coupling is the size of eQVzz/h, for the isotope's tabulated quadrupole moment Q (Stone, IAEA, INDC(NDS)-0833, 2021). A site's number counts its element's sites in the structure's order.", "The remaining notes are on the crystal's structure and ground state.", "r²SCAN can choose the wrong magnetic order, or give one to a crystal that really has none.", "r²SCAN puts the magnetic metals Cr, Fe and Co too low in energy beside many of their compounds, so this crystal's energy above the hull may be too high."], "caution": "Some of these results are doubtful; see the notes after them.", "values": {"sites": {"Sr1": {"Vzz_1e21_V_per_m2": -4.87, "asymmetry": 0.42, "isotope": "87Sr", "quadrupole_coupling_size_MHz": 35.9, "highest_NQR_line_MHz": 5.9}, "Sr2": {"Vzz_1e21_V_per_m2": -6.39, "asymmetry": 0.77, "isotope": "87Sr", "quadrupole_coupling_size_MHz": 47.1, "highest_NQR_line_MHz": 7.45}, "Sr3": {"Vzz_1e21_V_per_m2": 5.34, "asymmetry": 0.8, "isotope": "87Sr", "quadrupole_coupling_size_MHz": 39.4, "highest_NQR_line_MHz": 6.21}, "Sr4": {"Vzz_1e21_V_per_m2": 5.42, "asymmetry": 0.55, "isotope": "87Sr", "quadrupole_coupling_size_MHz": 39.9, "highest_NQR_line_MHz": 6.49}, "Sr5": {"Vzz_1e21_V_per_m2": -4.91, "asymmetry": 0.55, "isotope": "87Sr", "quadrupole_coupling_size_MHz": 36.2, "highest_NQR_line_MHz": 5.88}, "Fe1": {"Vzz_1e21_V_per_m2": -16.8, "asymmetry": 0.07}, "Fe2": {"Vzz_1e21_V_per_m2": -10.6, "asymmetry": 0.83}, "Fe3": {"Vzz_1e21_V_per_m2": -10.2, "asymmetry": 0.92}, "N1": {"Vzz_1e21_V_per_m2": 2.92, "asymmetry": 0.96, "isotope": "14N", "quadrupole_coupling_size_MHz": 1.45, "highest_NQR_line_MHz": 1.43}, "N2": {"Vzz_1e21_V_per_m2": 1.8, "asymmetry": 0.94, "isotope": "14N", "quadrupole_coupling_size_MHz": 0.891, "highest_NQR_line_MHz": 0.878}, "N3": {"Vzz_1e21_V_per_m2": -2.29, "asymmetry": 0.37, "Vzz_axis": "towards a neighbouring Fe", "isotope": "14N", "quadrupole_coupling_size_MHz": 1.13, "highest_NQR_line_MHz": 0.954}, "N4": {"Vzz_1e21_V_per_m2": -1.96, "asymmetry": 0.22, "isotope": "14N", "quadrupole_coupling_size_MHz": 0.967, "highest_NQR_line_MHz": 0.779}, "N5": {"Vzz_1e21_V_per_m2": -1.51, "asymmetry": 0.54, "isotope": "14N", "quadrupole_coupling_size_MHz": 0.745, "highest_NQR_line_MHz": 0.659}}}, "structure": {"cell": {"a": 6.514, "b": 8.678, "c": 8.908, "alpha": 90.18, "beta": 109.41, "gamma": 102.32}, "sites": [["Sr", "2i", 0.114, 0.6941, 0.8312], ["Sr", "2i", 0.1356, 0.7006, 0.238], ["Sr", "2i", 0.2715, 0.4366, 0.5654], ["Sr", "2i", 0.3577, 0.1356, 0.8574], ["Sr", "2i", 0.3905, 0.1544, 0.3218], ["Fe", "1a", 0, 0, 0], ["Fe", "2i", 0.0882, 0.8939, 0.5233], ["Fe", "2i", 0.3916, 0.4679, 0.0897], ["N", "2i", 0.1851, 0.7156, 0.5485], ["N", "2i", 0.2107, 0.1085, 0.5446], ["N", "2i", 0.2599, 0.9293, 0.0681], ["N", "2i", 0.294, 0.4389, 0.865], ["N", "2i", 0.3011, 0.4445, 0.2692]], "relaxed_in": "r²SCAN", "starting_structure": "a calculated one from the Materials Project"}, "ground_state": {"method": "r²SCAN", "program": "dft", "energy_above_hull_meV_per_atom": 12, "magnetic_order": "ferrimagnetic", "kind_of_order_is_decided_in_this_method": false}, "notes_on_the_results": {"notes": ["By Löwdin's projections, N1's p orbital along the axis of Vzz holds 1.34 electrons, and the two across it 1.44 each on average; N3's p orbital along the axis of Vzz holds 1.47 electrons, and the two across it 1.41 each on average; N4's p orbital along the axis of Vzz holds 1.46 electrons, and the two across it 1.41 each on average. These counts move charge from anions to cations, so they compare only between sites with like neighbours, and to about 0.03 electron. In our tests an imbalance of under 0.2 electron followed the gradient poorly.", "The gradients are those of the magnetic state, whose order, uneven filling of the orbitals or slight distortion can give a site a gradient or an asymmetry that the structure's symmetry forbids. Where it makes a site's atoms differ, the largest is given. Vzz runs from −1.55 to +2.92 at N1, from +1.11 to +1.80 at N2, from −1.51 to −1.44 at N5, from −4.87 to −4.52 at Sr1, from −6.39 to −6.15 at Sr2, from +3.79 to +5.34 at Sr3, from +5.18 to +5.42 at Sr4, from −4.91 to −4.10 at Sr5 and from −10.6 to −8.5 at Fe2. An NQR line leaves out the hyperfine field of that order, which would split it.", "Where the asymmetry is near 1, Vzz's sign and axis say little.", "The remaining notes are on the crystal's structure and ground state.", "The magnetic order is undecided, since most of the net moment is that of Fe spins, alone or in chains or layers, on which the other spins' couplings largely cancel, and no order was obtained that differs only in that these alternate.", "In its magnetic order, a distortion shifts atoms by up to 0.06 Å, which is averaged out in the structure that is given.", "Without a U, the gap in r²SCAN of a compound with moments on an open d shell can be several times too narrow."]}, "run_times": {"this_property": ["r²SCAN single point with electric field gradients (25 atoms, 96 k-points, spin-polarised): 8.5 min on 16 vCPUs (AMD EPYC).", "r²SCAN single point (25 atoms, 96 k-points, spin-polarised): 4.2 min on 16 vCPUs (AMD EPYC).", "Together these used 3.4 vCPU-hours."]}}